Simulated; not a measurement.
{"film": "amorphous In–Zn oxide (In:Zn = 1:3)", "defect": "an oxygen vacancy", "method": "Plane-wave PAW DFT in VASP 6.6.1, with the potentials In_d, Ga_d_GW, Zn, O and H, at 450 eV, in a periodic amorphous cell of about 72 metal atoms, made self-consistent at the one k-point (¼, ¼, ¼). Each run begins with a rough one in PBEsol, which in a charged cell gives a BRMIX warning, as it starts from neutral atoms. Every run is a single point at a structure that r²SCAN relaxed in our DFT code, in a cell that a learned potential had quenched. A defect's structure is a minimum from a search about one site. It needn't be the lowest there, nor its charge the stable one. The cell has one defect for about 100 O, and a uniform background cancels any charge. Its O are matched to the perfect film's by the least movement, which also names any vacant site, and a distance from the defect is from the nearest of that site and its H. r²SCAN and LAK are meta-GGAs, and HSE06 is a screened hybrid. A quadrupole coupling, as NMR sees it, is C_Q = eQV_zz/h, where V_zz is the largest principal value in size of the electric field gradient at the nucleus, with the atoms at rest and no spin. η is that tensor's asymmetry, from 0 to 1, and near 1 the sign of C_Q means little. Q is 2.85783 for ²H, −25.58 for ¹⁷O, 772 for ¹¹⁵In, 107 for ⁷¹Ga and 122 for ⁶⁷Zn, in mb (Pyykkö, Mol. Phys. 116, 1328, 2018), the last good to 8%. The cores are frozen, so their polarisation is left out. The atoms described are any H, any hydroxyl's O, the nearest metal to any H on metal and, where electrons are trapped, the nearby metal or pair of metals whose spheres gain most s electrons in r²SCAN. Beside an H, those must also match the metals that hold the electrons in our DFT code. If that leaves no O or no metal, the most changed one is added, which is that within 4 Å whose 1s level the defect moves most, up or down. In, Ga and Zn count as bonded to O within 2.65, 2.35 and 2.5 Å, and to H within 2.45, 2.2 and 2.25, and H to O within 1.3.", "film's_making": "The film is modelled by 7 cubic, periodic and stoichiometric cells of 153 atoms, with no surface and no hydrogen of their own. A learned potential cooled each from a melt, at 30 K/ps from 1,900 to 700 K, at no pressure. Most compositions were cooled more slowly, but those like this one then tend to crystallise. 3 more of this film's cells were dropped for beginning to crystallise. r²SCAN relaxed the cells to zero pressure, though a cube keeps a shear stress of about 1 GPa, and aged them: it put a vacancy (neutral, and +2) or a proton at each O, or a hydride beside each metal atom, relaxed, undid that and relaxed again, and kept any form that was over 0.04 eV lower with no O–O or metal–metal bond. A wider search can still find lower ones. A sputtered or ALD film isn't made so, and its structure may differ.", "known_errors": "Against PySCF's r²SCAN with all electrons in 11 small molecules, the gradients at In, Ga and Zn were on average 10 to 12% too small with the usual potentials, and 2 to 4% with semicore ones, which free the next s and p shells. With either they were about 4% too small at O, and 3% too large at H. In four cells of amorphous InGaZnO₄, semicore potentials raised In's by 10%, Ga's by 9% and Zn's by 4%. No value here is corrected for that. In five defects' cells with the usual potentials, a cutoff of 600 eV or four k-points moved an element's in r²SCAN by under 1% on average. No larger cell was tried, and no second code has repeated a film.", "lab_check": "Against seven measured couplings of Zn, Ga and O in crystalline oxides and hydroxides, r²SCAN's median miss was 20%, which misses our bar of 15%, LAK's 20% and HSE06's 18%. r²SCAN's were 20 to 26% too small at three Ga, 43% at the one Zn, and up to 17% too large at three O. With semicore potentials, which we tried afterwards, its median miss was 18%. We found none at In or H, or in a film.", "series": "Quadrupole couplings: oxygen vacancies in amorphous In–Zn oxide (In:Zn = 1:3)", "cell": {"name": "cell 6, site 74, from a later search", "atoms_with_no_defect": "In18 Zn54 O81", "side_Å": 12.46, "film's_density_g/cm³": 6.03}, "charge": "+2", "metals_about_the_vacant_site_in_the_perfect_film": "InZn3", "atoms_within_4_Å_of_the_defect_or_described_below,_by_their_numbers_in_this_cell,_xyz_in_Å": "the vacant site: 0.00 0.00 0.00; O 138: -1.32 0.69 0.11; Zn 51: -0.60 0.32 1.96; Zn 68: -0.53 1.57 -1.34; In 9: -2.05 -1.43 -0.15; Zn 32: 2.60 0.54 -0.92; O 127: -1.73 -1.29 1.95; O 148: 2.48 1.32 0.82; O 140: -0.61 -3.06 0.02; In 13: 1.55 -2.88 -0.12; O 111: 2.94 -1.39 -0.64; O 150: -2.00 -1.56 -2.22; O 142: 2.03 0.12 -2.74; Zn 45: -2.52 2.05 1.13; O 78: 0.34 3.27 -1.03; Zn 25: 1.58 3.10 0.55; O 110: 0.50 0.16 3.52; Zn 19: -0.68 -2.90 2.06; O 72: 1.28 -2.72 2.06; O 84: -0.39 1.80 -3.18; Zn 47: -0.37 -2.31 -2.96; O 133: -1.93 1.44 3.02; O 114: 1.32 -2.84 -2.29; O 149: 0.95 3.07 2.38", "nuclei": [{"nucleus": "¹⁷O of atom 138", "is": "the most changed O within 4 Å", "neighbours_(and_how_many_O_each_metal_has)": "Zn at 1.87 Å (3 O), Zn at 2.02 Å (4 O), Zn at 2.08 Å (4 O), In at 2.26 Å (5 O)", "from_the_defect_Å": 1.49, "in_the_perfect_film": "Zn at 1.98 Å (4 O), Zn at 2.04 Å (4 O), In at 2.20 Å (6 O), In at 2.24 Å (5 O)", "moved_from_there_Å": 1.33, "in_the_perfect_film_in_r²SCAN": {"C_Q_MHz": 2.86, "η": 0.37}, "C_Q_MHz": {"r²SCAN": -1.38, "LAK": -1.27, "HSE06": -1.41}, "η": {"r²SCAN": 0.75, "LAK": 0.6, "HSE06": 0.94}}, {"nucleus": "⁶⁷Zn of atom 68", "is": "the most changed metal within 4 Å", "neighbours": "O at 1.86, 1.87 and 1.94 Å; nearest metal Zn at 3.03 Å", "from_the_defect_Å": 2.13, "in_the_perfect_film": "O at 1.96, 2.00, 2.01 and 2.04 Å; nearest metal Zn at 3.03 Å", "moved_from_there_Å": 0.37, "in_the_perfect_film_in_r²SCAN": {"C_Q_MHz": -18.5, "η": 0.74}, "C_Q_MHz": {"r²SCAN": 52.8, "LAK": 53.5, "HSE06": 53.8}, "η": {"r²SCAN": 0.43, "LAK": 0.41, "HSE06": 0.47}}], "other_atoms_within_4_Å": {"columns": "the atom (and its neighbours), its distance from the defect in Å, C_Q in MHz in the perfect film in r²SCAN, the same here in r²SCAN, LAK and HSE06, and η here in r²SCAN", "rows": ["Zn 51 (4 O) 2.08 -20.5 -20.7 -20.9 -21.8 0.66", "In 9 (5 O, was 6 O) 2.50 239 -257 -256 -274 0.93", "Zn 32 (4 O) 2.81 15.3 32.8 33.4 33.5 0.76", "O 127 (InZn3) 2.90 1.93 -1.87 -1.75 -1.99 0.62", "O 148 (InZn3) 2.92 -2.76 -2.75 -2.61 -2.91 0.51", "O 140 (In3Zn) 3.12 2.26 2.32 2.25 2.47 0.54", "In 13 (5 O) 3.27 -118 -93 -91 -98 0.67", "O 111 (In2Zn2) 3.32 -2.48 -2.56 -2.42 -2.69 0.28", "O 150 (In2Zn2) 3.37 3.58 3.75 3.46 3.92 0.75", "O 142 (In2Zn2) 3.41 1.96 2.63 2.44 2.78 0.75", "Zn 45 (4 O) 3.44 -12.0 -21.2 -21.4 -22.0 0.86", "O 78 (Zn4) 3.45 -1.49 -1.80 -1.77 -1.85 0.79", "Zn 25 (4 O) 3.52 -10.2 -16.8 -17.2 -17.6 0.15", "O 110 (InZn3) 3.56 -1.54 -1.42 -1.46 -1.49 0.13", "Zn 19 (4 O) 3.62 23.6 26.2 26.6 26.7 0.31", "O 72 (InZn3) 3.65 -2.43 -2.60 -2.41 -2.77 0.44", "O 84 (InZn3) 3.68 -2.46 -2.55 -2.42 -2.67 0.61", "Zn 47 (4 O) 3.77 -27.6 -25.6 -25.9 -26.5 0.89", "O 133 (Zn5, was Zn4) 3.86 -2.43 2.54 2.35 2.60 0.76", "O 114 (In2Zn2) 3.88 0.63 0.77 0.79 0.77 0.35", "O 149 (In2Zn2, was InZn2) 3.99 4.07 2.15 2.03 2.26 0.93"]}, "run_times": ["r²SCAN ground state, with core levels and field gradients, in VASP, 2 runs (152 to 153 atoms): 536 to 735 s each on 16 vCPUs (Intel Xeon).", "LAK ground state, with core levels and field gradients, in VASP (152 atoms): 746 s on 16 vCPUs (Intel Xeon).", "HSE06 ground state, with core levels and field gradients, in VASP (152 atoms): 2,920 s on 16 vCPUs (AMD EPYC)."]}